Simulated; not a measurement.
{"property": "hyperfine couplings of a paramagnetic defect, as ESR and ENDOR would see them", "host": "monoclinic ZrO₂", "formula": "ZrO2", "defect": "Mn on a site of Zr", "symbol": "Mn_Zr", "charge": -1, "spin_S": "2", "method": "Every coupling is calculated by DFT, and not measured, in the plane-wave PAW program VASP 6.6.1 (a patched build), with the tensors as in Szász, Hornos, Marsman and Gali (Phys. Rev. B 88, 075202). Each is under its method's name: the screened hybrid HSE06; DD-PBE0, an unscreened hybrid with a share of 1/ε∞ = 0.206 of exact exchange (with ε∞ from r²SCAN in our DFT code); the meta-GGA r²SCAN; or the GGA PBEsol. With less exact exchange a trapped carrier tends to spread further. The cell has 144 sites, on r²SCAN's lattice from our DFT code, with the Γ point alone, a cutoff of 400 eV and the PAW files Mn_pv, O and Zr_sv_GW. The starting structure and the spin came from an earlier search over sites, shapes and spins, in r²SCAN and HSE06 in our DFT code. HSE06 relaxed it at that spin, aiming at forces under 0.05 eV/Å. Each method was then made self-consistent at that one structure and spin, from HSE06's orbitals. The contact term includes VASP's perturbative term for the core's polarisation at Mn and O, which VASP finds with a GGA's potential in every method. It leaves out the frozen core's polarisation at Zr. No zero-field splitting is given, since this method can't give one for spins on heavier atoms or on separate anions. The calculation is scalar-relativistic, with no spin–orbit coupling, and so has no g shift and no orbital term. It has no vibrations either. Nuclear spins, moments and abundances are from EasySpin's table, after Stone (IAEA INDC(NDS)-0658 and 0650).", "lab_check": "For transition-metal guests' own nuclei, the method missed its check against 28 measured couplings: HSE06's median error in a coupling's size was 39%, with 8 within 30%. DD-PBE0's was 39%, r²SCAN's 51% and PBEsol's 48%. Even the 16 d³ and d⁵ ions of V to Fe, which have little orbital moment, were all too small in size in HSE06, by 30 to 57%. The 5 d⁷ and d⁸ ions of Co, Ni and Cu, whose orbital term is left out, were all too large, by 15 to 216%. For nuclei other than transition-metal guests' own, the method passed its check against 73 measured couplings of 45 centres: HSE06's median error in a coupling's size was 7%, with 65 within 30%. DD-PBE0's was 7%, r²SCAN's 10% and PBEsol's 19%. HSE06's median error in 16 measured quadrupole couplings' sizes was 8%, and 58 of 71 centres had the point group of their source's model. Signs weren't checked, and many of the measured values were read from abstracts or from others' tables. Another 8 measured centres have no finished calculation.", "known_error": "In tests in HSE06 on a few centres, the largest coupling of the atom with the most spin changed by up to 7% in a cell twice as large (5 centres, in SiC, AlN, Si₃N₄ and HfO₂), by up to 3% with a higher cutoff and finer grids (9 centres), and by under 1% when relaxed further (10). In the first two of those tests, weaker couplings changed by up to 11% and 6%. All of those were at the Γ point. For five more centres in smaller cells of InGaZnO₄, In₂O₃ and ZnO, three of them at a mean-value point, the higher cutoff and finer grids changed none by over 4%. In narrower gaps the spin reaches further, and the errors are larger: for Se⁺ in Si, in PBEsol, 512 sites on a mesh changed the nearest Si's coupling by about 20%, and a weaker one by over a factor of two. Each PAW file was tested on a few small radicals or free ions, against all-electron X2C in PySCF in the same functional, with the coupling's operator by our own code. Each isotope below has VASP's error in a for the worst test with s-like spin, and for the worst with pure p or d spin, whose a comes from polarisation alone, where there was such a test. Those errors are percentages of the all-electron HSE06 value, and a positive one lies on the side away from zero. With p or d spin, much of r²SCAN's and PBEsol's difference from HSE06 in a is this error in the core's treatment, so b and the atoms' spins compare the functionals more fairly. The field gradients weren't tested in that way. Quadrupole couplings of B, Zn, Ga, Ge and In may be somewhat off. Searching 47 defects again, with three times the random moves, found a state that was over 0.1 eV lower at 5 of their 154 stable charges (3%), all in oxides.", "definitions": "Couplings are for H = S·A·I, with the state's whole spin S, and include the sign of the isotope's magnetic moment. The isotropic part a is the contact term. The axial part b is half of the dipolar principal value of largest size, so an axial tensor has a + 2b along its axis and a − b across it. At g = 2, 28.0 MHz splits a line by 1 mT. Vzz is the electric field gradient's principal value of largest size, and η is |Vxx − Vyy|/|Vzz|. In the methods other than HSE06, b and Vzz are from the principal values whose axes lie nearest to HSE06's. An atom's spin is the net spin, in electrons, of all the space that is nearer to it than to any other atom, so a vacancy's is shared among its neighbours. The parts by angular momentum are those within its PAW sphere, which misses much of a diffuse orbital and can take in some of a neighbour's. Places are in Å from the defect's middle. They and the axes are in the Cartesian frame of the primitive cell below. A small v is a vacancy.", "notes": ["Spin lies in the d shell of Mn. Except in high-spin d⁵ and octahedral d³, the missing orbital term can change its couplings by up to a factor of three, or even their sign.", "A small a of Zr is rough, and wasn't used in finding the point group. The couplings were calculated with VASP's fine grid doubled. "], "structure_in_HSE06": {"in_words": "One Mn lies on a 7-fold site of Zr, with 6 O at 1.89 to 2.28 Å.", "atoms_as_element_x_y_z_spin": ["Mn 0.00 0.00 0.00 3.85", "O -1.59 1.01 -0.09 0.01", "O -0.68 -0.75 -1.64 -0.02", "O 1.58 -1.13 -0.69 -0.01", "O 0.78 1.27 1.55 0.00", "O -1.07 -1.63 0.98 0.06", "O 1.27 1.55 -1.07 0.05", "O 1.37 -1.31 2.04 0.01"]}, "spin_on_all_atoms_by_element": {"HSE06": {"Mn": 3.85, "O": 0.11, "Zr": 0.04}, "DD-PBE0": {"Mn": 3.82, "O": 0.14, "Zr": 0.04}, "r²SCAN": {"Mn": 3.79, "O": 0.15, "Zr": 0.05}, "PBEsol": {"Mn": 3.67, "O": 0.25, "Zr": 0.08}}, "isotopes": {"⁵⁵Mn": {"I": "5/2", "γ/2π_MHz/T": 10.529, "Q_barn": 0.33, "natural_abundance_percent": 100.0, "tests_on_radicals": {"with pure d spin": {"all_electron_a_in_HSE06_MHz": -291, "VASP's_error_percent": {"HSE06": -9, "r²SCAN": 13, "PBEsol": 0}}}}, "¹⁷O": {"I": "5/2", "γ/2π_MHz/T": -5.774, "Q_barn": -0.0256, "natural_abundance_percent": 0.038, "tests_on_radicals": {"with s-like spin": {"all_electron_a_in_HSE06_MHz": -275, "VASP's_error_percent": {"HSE06": 3, "r²SCAN": 15, "PBEsol": 6}}, "with pure p spin": {"all_electron_a_in_HSE06_MHz": -58.8, "VASP's_error_percent": {"HSE06": 5, "r²SCAN": 69, "PBEsol": 19}}, "VASP's_error_in_b_in_HSE06_percent": 2}}, "⁹¹Zr": {"I": "5/2", "γ/2π_MHz/T": -3.975, "Q_barn": -0.176, "natural_abundance_percent": 11.22, "tests_on_radicals": {"with pure d spin": {"all_electron_a_in_HSE06_MHz": 241, "VASP's_error_percent": {"HSE06": 16, "r²SCAN": 58}}, "with s-like spin": {"all_electron_a_in_HSE06_MHz": -255, "VASP's_error_percent": {"HSE06": -12, "r²SCAN": -9, "PBEsol": -10}}, "VASP's_error_in_b_in_HSE06_percent": 0}}}, "about_the_shells": "No symmetry was imposed on the runs. The approximate point group has those of the crystal's operations that keep the nearby atoms within 0.07 Å (0.2 Å in a flexible network, if its bonds match), and the main spins and their couplings within 15%, in HSE06 or on a mesh if one was run. Spins and tensors are averaged over it, since the supercell and its k-point often have less symmetry than the defect. Where they split like nuclei by more than that, the group found is too low. A shell is the nuclei of one element that lie about as far from the defect's middle and whose principal values match within about 5% of the largest, by symmetry or by chance. Its values are their mean, and its place, neighbours and axis are those of one of them. Only the defect's own atoms, those with the most spin and the most strongly coupled are given, and none that lies nearly as close to the defect's image in the next cell. The values are for one frozen structure, whose spin can be gathered on fewer atoms than ESR finds. A real centre that hops or tunnels between like distortions shows their average, and one on another of the host's sites may differ.", "approximate_point_group": "C1", "shells": [{"nucleus": "⁵⁵Mn", "count": 1, "role": "the defect's own and the one with the most spin in HSE06", "place_Å": "0.00 0.00 0.00", "neighbours": "6 O at 1.89 to 2.28 Å", "spin_on_each_atom": {"HSE06": 3.848, "DD-PBE0": 3.824, "r²SCAN": 3.792, "PBEsol": 3.671}, "spin_in_its_sphere_in_HSE06": {"s": 0.025, "p": 0.027, "d": 3.764}, "isotropic_a_MHz": {"HSE06": -127, "DD-PBE0": -124, "r²SCAN": -103, "PBEsol": -107}, "core's_part_of_a_in_HSE06_MHz": -248, "axial_b_MHz": {"HSE06": 30.4, "DD-PBE0": 30.1, "r²SCAN": 28.6, "PBEsol": 28.2}, "principal_values_in_HSE06_MHz": [-165, -150, -66.2], "axis_of_b_in_HSE06": "0.40 0.70 -0.59", "quadrupole_coupling_eQVzz/h_MHz": {"HSE06": -46.8, "DD-PBE0": -45.3, "r²SCAN": -39.6, "PBEsol": -37.6}, "η_in_HSE06": 0.21}, {"nucleus": "¹⁷O", "count": 1, "place_Å": "-1.07 -1.63 0.98", "from_the_nearest_atom_with_the_most_spin_Å": 2.18, "neighbours": "2 Zr at 2.00 to 2.08 Å and 1 Mn at 2.18 Å", "spin_on_each_atom": {"HSE06": 0.058, "DD-PBE0": 0.06, "r²SCAN": 0.064, "PBEsol": 0.073}, "spin_in_its_sphere_in_HSE06": {"s": 0.006, "p": 0.037}, "isotropic_a_MHz": {"HSE06": -12.8, "DD-PBE0": -12.9, "r²SCAN": -14.7, "PBEsol": -13.3}, "core's_part_of_a_in_HSE06_MHz": 1.41, "axial_b_MHz": {"HSE06": -1.87, "DD-PBE0": -1.89, "r²SCAN": -1.94, "PBEsol": -1.87}, "principal_values_in_HSE06_MHz": [-16.5, -11.2, -10.6], "axis_of_b_in_HSE06": "0.49 0.73 -0.48", "quadrupole_coupling_eQVzz/h_MHz": {"HSE06": -1.14, "DD-PBE0": -1.15, "r²SCAN": -1.15, "PBEsol": -1.3}, "η_in_HSE06": 0.35}, {"nucleus": "¹⁷O", "count": 1, "place_Å": "1.27 1.55 -1.07", "from_the_nearest_atom_with_the_most_spin_Å": 2.28, "neighbours": "3 Zr at 2.09 to 2.19 Å and 1 Mn at 2.28 Å", "spin_on_each_atom": {"HSE06": 0.046, "DD-PBE0": 0.047, "r²SCAN": 0.05, "PBEsol": 0.055}, "spin_in_its_sphere_in_HSE06": {"s": 0.005, "p": 0.028}, "isotropic_a_MHz": {"HSE06": -10.7, "DD-PBE0": -10.8, "r²SCAN": -12.3, "PBEsol": -11.5}, "core's_part_of_a_in_HSE06_MHz": 1.09, "axial_b_MHz": {"HSE06": -1.8, "DD-PBE0": -1.81, "r²SCAN": -1.83, "PBEsol": -1.75}, "principal_values_in_HSE06_MHz": [-14.3, -8.94, -8.88], "axis_of_b_in_HSE06": "0.55 0.70 -0.46", "quadrupole_coupling_eQVzz/h_MHz": {"HSE06": -0.91, "DD-PBE0": -0.94, "r²SCAN": -1.06, "PBEsol": -1.12}, "η_in_HSE06": 0.2}, {"nucleus": "¹⁷O", "count": 1, "place_Å": "-1.59 1.01 -0.09", "from_the_nearest_atom_with_the_most_spin_Å": 1.89, "neighbours": "1 Mn at 1.89 Å and 2 Zr at 2.06 to 2.15 Å", "spin_on_each_atom": {"HSE06": 0.007, "DD-PBE0": 0.013, "r²SCAN": 0.017, "PBEsol": 0.042}, "spin_in_its_sphere_in_HSE06": {"s": -0.001, "p": -0.014}, "isotropic_a_MHz": {"HSE06": 1.38, "DD-PBE0": 1.07, "r²SCAN": -0.3, "PBEsol": 0.55}, "core's_part_of_a_in_HSE06_MHz": -0.34, "axial_b_MHz": {"HSE06": 2.22, "DD-PBE0": 2.15, "r²SCAN": 2.16, "PBEsol": 1.96}, "principal_values_in_HSE06_MHz": [5.82, -1.21, -0.46], "axis_of_b_in_HSE06": "0.84 -0.50 0.23", "quadrupole_coupling_eQVzz/h_MHz": {"HSE06": -3.26, "DD-PBE0": -3.21, "r²SCAN": -3.1, "PBEsol": -2.88}, "η_in_HSE06": 0.26}, {"nucleus": "¹⁷O", "count": 1, "place_Å": "-0.68 -0.75 -1.64", "from_the_nearest_atom_with_the_most_spin_Å": 1.93, "neighbours": "1 Mn at 1.93 Å and 2 Zr at 2.06 Å", "spin_on_each_atom": {"HSE06": -0.016, "DD-PBE0": -0.011, "r²SCAN": -0.006, "PBEsol": 0.014}, "spin_in_its_sphere_in_HSE06": {"s": -0.001, "p": -0.029}, "isotropic_a_MHz": {"HSE06": -0.11, "DD-PBE0": -0.42, "r²SCAN": -1.38, "PBEsol": -1.02}, "core's_part_of_a_in_HSE06_MHz": -1.06, "axial_b_MHz": {"HSE06": 2.17, "DD-PBE0": 2.05, "r²SCAN": 1.94, "PBEsol": 1.63}, "principal_values_in_HSE06_MHz": [4.22, -3.08, -1.47], "axis_of_b_in_HSE06": "0.32 0.34 0.88", "quadrupole_coupling_eQVzz/h_MHz": {"HSE06": -2.87, "DD-PBE0": -2.86, "r²SCAN": -2.79, "PBEsol": -2.75}, "η_in_HSE06": 0.44}, {"nucleus": "⁹¹Zr", "count": 1, "place_Å": "-2.39 0.35 -1.98", "from_the_nearest_atom_with_the_most_spin_Å": 3.13, "neighbours": "7 O at 2.05 to 2.28 Å", "spin_on_each_atom": {"HSE06": 0.004, "DD-PBE0": 0.004, "r²SCAN": 0.005, "PBEsol": 0.007}, "spin_in_its_sphere_in_HSE06": {"s": 0.002, "d": 0.002}, "isotropic_a_MHz": {"HSE06": -3.1, "DD-PBE0": -3.15, "r²SCAN": -2.85, "PBEsol": -3.69}, "axial_b_MHz": {"HSE06": -0.43, "DD-PBE0": -0.43, "r²SCAN": -0.43, "PBEsol": -0.49}, "principal_values_in_HSE06_MHz": [-3.96, -2.91, -2.44], "axis_of_b_in_HSE06": "0.77 -0.11 0.62", "quadrupole_coupling_eQVzz/h_MHz": {"HSE06": -24.5, "DD-PBE0": -24.4, "r²SCAN": -24.1, "PBEsol": -23.8}, "η_in_HSE06": 0.29}, {"nucleus": "¹⁷O", "count": 1, "place_Å": "1.37 -1.31 2.04", "from_the_nearest_atom_with_the_most_spin_Å": 2.78, "neighbours": "3 Zr at 2.07 to 2.13 Å", "spin_on_each_atom": {"HSE06": 0.012, "DD-PBE0": 0.013, "r²SCAN": 0.014, "PBEsol": 0.018}, "spin_in_its_sphere_in_HSE06": {"s": 0.001, "p": 0.009}, "isotropic_a_MHz": {"HSE06": -1.8, "DD-PBE0": -1.84, "r²SCAN": -2.12, "PBEsol": -2.05}, "core's_part_of_a_in_HSE06_MHz": 0.35, "axial_b_MHz": {"HSE06": -0.89, "DD-PBE0": -0.9, "r²SCAN": -0.94, "PBEsol": -0.98}, "principal_values_in_HSE06_MHz": [-3.58, -0.93, -0.89], "axis_of_b_in_HSE06": "0.50 -0.48 0.71", "quadrupole_coupling_eQVzz/h_MHz": {"HSE06": 1.96, "DD-PBE0": 1.91, "r²SCAN": 1.83, "PBEsol": 1.66}, "η_in_HSE06": 0.32}, {"nucleus": "⁹¹Zr", "count": 1, "place_Å": "0.53 -2.25 -2.36", "from_the_nearest_atom_with_the_most_spin_Å": 3.3, "neighbours": "7 O at 2.06 to 2.31 Å", "spin_on_each_atom": {"HSE06": 0.005, "DD-PBE0": 0.006, "r²SCAN": 0.007, "PBEsol": 0.01}, "spin_in_its_sphere_in_HSE06": {"s": 0.001, "d": 0.004}, "isotropic_a_MHz": {"HSE06": -1.81, "DD-PBE0": -1.84, "r²SCAN": -1.67, "PBEsol": -2.21}, "axial_b_MHz": {"HSE06": -0.32, "DD-PBE0": -0.33, "r²SCAN": -0.32, "PBEsol": -0.35}, "principal_values_in_HSE06_MHz": [-2.45, -1.69, -1.28], "axis_of_b_in_HSE06": "-0.10 0.73 0.67", "quadrupole_coupling_eQVzz/h_MHz": {"HSE06": -27.7, "DD-PBE0": -27.7, "r²SCAN": -27.3, "PBEsol": -27.4}, "η_in_HSE06": 0.1}], "agreement_between_methods": {"about": "Each is against HSE06. The overlap is 1 − Σ|s − s′|/Σ(|s| + |s′|) over all atoms, and is 1 where their spins are the same. The counts and the mean are over the shells above that have a principal value of 5 MHz or more in HSE06, and the mean is of the changes' sizes, in the principal value whose axis lies nearest to that of HSE06's largest. DD-PBE0 has nearly HSE06's share of exact exchange in this host, so their agreement is little test.", "DD-PBE0": {"overlap_of_the_atoms'_spins": 0.99, "shells_with_the_same_sign_of_a": "4 of 4", "same_strongest_shell": true, "mean_change_in_the_largest_principal_value_percent": 3}, "r²SCAN": {"overlap_of_the_atoms'_spins": 0.99, "shells_with_the_same_sign_of_a": "3 of 4", "same_strongest_shell": true, "mean_change_in_the_largest_principal_value_percent": 18}, "PBEsol": {"overlap_of_the_atoms'_spins": 0.96, "shells_with_the_same_sign_of_a": "4 of 4", "same_strongest_shell": true, "mean_change_in_the_largest_principal_value_percent": 11}}, "host_crystal": {"space_group": "P2_1/c", "primitive_cell_Å": ["5.1534 0.0000 -0.0098", "0.0000 5.2249 0.0000", "-0.8617 0.0000 5.2606"], "supercell_matrix": [[-1, -2, -1], [1, -2, 1], [-2, 1, 1]], "nearest_image_Å": 12.5}, "run_times": ["a rough start in PBEsol or PBEsol+U, an HSE06 relaxation, and the couplings in HSE06 and then in the three other methods, in VASP (144 atoms): 12,272 s on 16 vCPUs (AMD EPYC)."]}